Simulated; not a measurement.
{"formula": "Ti2GeC", "space_group": "R-3m", "property": "optical response and colour of a metal", "method": {"name": "r²SCAN", "program": "dft", "known_error": "In our tests on 21 metals, its reflectance near 633 nm missed the measured one by 4 percentage points in the median, but by 19 to 28 in copper, TiN and AuAl₂, and in an earlier test by 38 in VN."}, "notes": ["The spectrum is that of independent particles, without local fields or spin–orbit coupling. The free electrons' damping isn't calculated, but taken as 0.1 eV. The transitions between bands are smeared by 0.1 eV, and their lifetimes, which would smooth peaks and dips, are left out.", "A reflectance is a flat surface's at normal incidence, and the colour is that of its mirror reflection in daylight. They and ε are means over polarisations. The film is free-standing and has that mean ε, and the sunlight is AM1.5G. The sphere is far smaller than the wavelength, and a value for a range is a mean over photon energy. The dip is the lowest clear local minimum from 390 to 750 nm, and its place is only rough.", "The lowest plasmon is taken as the first energy at which ε₁ rises through zero with an ε₂ under 2, or under 5 if that zero is sharp. The strongest peak of energy loss can lie far higher. Over 8 eV ε₁ often grazes zero, so the plasmon can be many eV wide, and another zero could have counted. Its energy hasn't been tested against measurement."], "caution": "The crystal's structure or ground state is in some doubt; see the notes after the results.", "structure": {"cell": {"a": 3.092, "c": 19.466}, "sites": [["Ti", "6c", 0, 0, 0.2255], ["Ge", "3a", 0, 0, 0], ["C", "3b", 0, 0, 0.5]], "relaxed_in": "r²SCAN", "starting_structure": "a calculated one from the Alexandria database"}, "values": {"unscreened_plasma_energy_of_free_electrons_eV": 4.58, "least_unscreened_plasma_energy_over_polarisations_eV": 3.75, "polarisation_of_plasmon_and_onset": "across c", "lowest_plasmon_eV": 17.02, "interband_onset_eV": null, "reflectance_percent": {"450 nm": 52, "550 nm": 50, "633 nm": 48, "650 nm": 48}, "permittivity_at_633_nm": {"ε1": 5.6, "ε2": 18}, "dip_in_reflectance": {"wavelength_nm": 610, "reflectance_percent": 47}, "interband_ε2": {"0.5 eV": 35, "0.75 eV": 31, "1 eV": 24, "1.25 eV": 23, "1.5 eV": 20, "2 eV": 17, "3 eV": 14, "5 eV": 12}, "colour_CIELAB": {"L*": 76, "a*": -2, "b*": -2, "C*": 3}, "sunlight_absorbed_by_an_opaque_piece_percent": 46, "daylight_through_a_10_nm_film_percent": 23, "width_of_hyperbolic_range_eV": 0.0, "absorption_of_a_small_sphere_in_water_um2_per_um3": {"400 to 700 nm": 12, "700 to 1350 nm": 6.1}, "mean_interband_ε2_from_800_to_2500_nm": 26}, "ground_state": {"method": "r²SCAN", "program": "dft", "energy_above_hull_meV_per_atom": 74, "magnetic_order": "none"}, "notes_on_the_results": {"notes": ["The free electrons' plasma energy is 4.58 eV (4.9 across c and 3.8 along c). The plasmon is given for light polarised across c, where the crystal conducts best. That polarisation's ε₁ first rises through zero at 1.44 eV, but with an ε₂ of 25 that is too damped to count as a plasmon. The lowest zero that is sharp, or has little loss, is the plasmon at 17.02 eV.", "Up to 8 eV, the mean ε₂ of the transitions between bands has a local peak of 17 at 3.8 eV. For light polarised across c, the ε₂ of the transitions between bands is already over 1 at 0.3 eV, the lowest energy that is looked at, so no onset is given. A clear window, in which it stays under 1 just above the plasmon, is looked for only where the plasmon lies under 5 eV.", "At 633 nm, by axis, ε is 3.3 + 21i across c and 10 + 11i along c. Depending on the polarisation, it reflects 52% across c and 38% along c, a contrast of 14 points.", "The absorption of a small sphere of it in water has no strong, clear peak between 0.5 and 5 eV, but rises to 44 μm² per μm³ by 5 eV. The sphere's plasmon needs ε₁ near −3.5 and a small ε₂.", "From 4.56 eV to 5.30 eV, ε₁ is negative for one polarisation and positive for another, and that is the widest of several such stretches. But to count as hyperbolic it has to be larger in size than ε₂ in both, and no such range is 0.05 eV wide. Within that stretch it comes nearest at 4.96 eV, where ε is −5.0 + 11i across c and 3.0 + 13i along c.", "The remaining notes are on the crystal's structure and ground state.", "The crystal lies 74 meV per atom above another structure of this formula, one from the Materials Project in space group P6_3/mmc."]}, "run_times": {"this_property": ["r²SCAN single point with independent-particle optics (4 atoms, 1,323 k-points, 50 bands, k·p interpolation between the k-points): 35 s on 4 vCPUs (Intel Xeon)."]}}